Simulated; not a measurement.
{"formula": "ZrMnSb2", "space_group": "C2/m", "property": "magnetic ground state among collinear orders", "method": {"name": "r²SCAN", "program": "dft", "known_error": "On metals of V to Ni other than oxides and halides in our tests, it told rightly whether a magnet has a net moment or is an antiferromagnet in 82 of 96, made strong magnets' net moments 14% too large on average, and gave moments to 13 of 22 that have no magnetic order. Its competing phases and elements may have used any of our builds. Put on one zero, their energies agreed within 0.13 meV per atom in nine of ten, but about one magnetic run in fifty ended in another state."}, "notes": ["The moments are spins alone, and a site's is that within a sphere whose radius is about 0.4 of its atom's shortest bond.", "A label such as Sb1 counts that element's sites, in the structure's order.", "The values with spin–orbit coupling rest on a further run, with no atom moved and the spins started along c. All the others leave it out.", "Plain r²SCAN's moments in the antiferromagnetic metals that we tested were about right where the measured ones are large, but 1 to 2 μB too high where those are about 2 μB or less. Plain r²SCAN also gives moments, small or large, to many metals that have no magnetic order."], "caution": "Some of these results are doubtful; see the notes after them.", "values": {"magnetic_order": "antiferromagnetic", "kind_of_order_is_decided_in_this_method": true, "net_moment_μB_per_formula_unit": 0.0, "site_moments_μB": {"Zr": [0.19, -0.19], "Mn": [3.84, -3.84], "Sb1": [0.04, -0.04]}, "with_spin_orbit": {"sizes_of_spin_moments_μB": {"Zr": 0.19, "Mn": 3.84}}, "without_it_on_the_same_k_points": {"sizes_of_spin_moments_μB": {"Zr": 0.19, "Mn": 3.84}}, "list_of_orders": [{"order": "the ground state's order (spins opposed in none of the Mn–Mn pairs at 2.84 Å, all at 5.51 Å, all at 6.82 Å and 2/3 at 6.85 Å)", "energy_meV_per_magnetic_atom": -6.1}, {"order": "spins opposed in none of the Mn–Mn pairs at 2.84 Å, all at 5.51 Å, half at 6.82 Å and 1/3 at 6.85 Å", "energy_meV_per_magnetic_atom": -1.4}, {"order": "parallel spins", "energy_meV_per_magnetic_atom": 0}, {"order": "spins opposed in none of the Mn–Mn pairs at 2.84 Å, none at 5.51 Å, half at 6.82 Å and all at 6.85 Å", "energy_meV_per_magnetic_atom": 5.6}, {"order": "spins opposed in all of the Mn–Mn pairs at 2.84 Å, all at 5.51 Å, half at 6.82 Å and 2/3 at 6.85 Å", "energy_meV_per_magnetic_atom": 18.6}]}, "structure": {"cell": {"a": 16.077, "b": 4, "c": 6.761, "beta": 119.21}, "sites": [["Zr", "4i", 0.1215, 0, 0.1476], ["Mn", "4i", 0.3184, 0, 0.1248], ["Sb", "4i", 0.2181, 0, 0.6578], ["Sb", "4i", 0.5021, 0, 0.2325]], "relaxed_in": "r²SCAN", "starting_structure": "a calculated one from the Alexandria database"}, "ground_state": {"method": "r²SCAN", "program": "dft", "energy_above_hull_meV_per_atom": 80}, "notes_on_the_results": {"notes": ["By their coarse meshes of k-points, the list's energies can be several meV off.", "The crystal's relaxation moved far from the starting structure.", "Spins are parallel out to 4.00 Å, and opposed in all of the Mn–Mn pairs at 5.56 Å and in none at 6.33 Å. The spins form (001) layers 1.5 to 4.4 Å apart, two up and two down.", "This is the lowest state found from 17 collinear starts. The list's distances and energies, per Mn, are from rougher runs with fewer k-points, on the structure relaxed from parallel spins. With the two compared states relaxed and with the full k-points, this state lies 14.9 meV per Mn below parallel spins. The list leaves out further states, from +29 up."]}}